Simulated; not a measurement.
{"reaction": "InCl3(py) → InCl3 + pyridine", "what": "Loss of py from trichloro(pyridine)indium as a neutral molecule, in the gas", "ligands": {"py": "pyridine"}, "about": "Each species is calculated as one uncharged molecule in vacuum, in its lowest form found, whatever its form in a real solid, liquid or vapour. Molecules are chosen to fill series, and some have never been made.", "series": ["Loss of py from MCl3(py) as a neutral molecule, in the gas", "Loss of L from InCl3L as a neutral molecule, in the gas", "Loss of py from In(py)Z3 as a neutral molecule, in the gas"], "method": {"program": "The DFT code, in Gaussian basis sets, with all electrons and scalar relativity (X2C).", "structures": "Shapes, conformers and spins were searched with the learned potential OrbMol-v2. The lowest few of each spin were then relaxed in PBE0-D3(BJ), which also gave the harmonic vibrations. That used x2c-TZVPPall on C and H, and the energies' basis on other atoms.", "energies": "Single points on those structures, each with a search for lower electronic states, in x2c-TZVPPall (quadruple zeta from K on) with added diffuse functions, and with no counterpoise correction. Open shells are unrestricted, and so is a singlet where that lowers it. Each species has the spin that is lowest in ωB97M-V, which is the main method. ωB97M(2) is a double hybrid.", "CCSD(T)": "On restricted Hartree–Fock orbitals, in x2c-TZVPPall, plus MP2's change on going to x2c-QZVPPall with added diffuse functions. Hf to Hg instead have cc-pwCVTZ-PP and cc-pwCVQZ-PP, with core potentials. The valence is correlated, with any shells just under it, and the rest is frozen. It isn't extrapolated to a complete basis.", "thermal_terms": "An ideal gas at 1 bar, of rigid rotors with PBE0-D3(BJ)'s unscaled harmonic vibrations. The entropy of modes under about 100 cm⁻¹ is damped by Grimme's formula. Only one conformer counts, so entropies and free energies of floppy molecules are rough. All the methods share these terms, and the spin–orbit shift.", "charges_and_bond_orders": "Intrinsic charges and spin populations come from the DFT code's own form of intrinsic atomic orbitals, and bond orders are Wiberg–Mayer indices in similar orbitals.", "spin_orbit_coupling": "Its shift is that of self-consistent two-component PBE0, in a triple-zeta basis with spin–orbit core potentials on heavy atoms. A light degenerate radical has its first-order lowering instead, and a free F, Cl or Br atom has its hydride's shift plus that lowering (an atom's from the DFT code's built-in PBE atom)."}, "check_against_measurements": "On 25 measured binding enthalpies of neutral ligands (mostly CO on transition metals, and amines and ethers on group 13), ωB97M-V is off by a mean of 13 kJ/mol (12%), and misses the marks that were set beforehand. Its changes between like molecules are 52% off, and 23 of the 27 clear ones have the right sign. The other methods' mean errors are PBE0-D3(BJ) 14% (a miss), r²SCAN-D4 17% (a miss), ωB97M(2) 27% (a miss), CCSD(T) 9.9% on 18. CCSD(T)'s leaves out 2 cases with a free Cu atom or opposed spins, withheld by a rule made after this check showed that such values can be far off.", "check_of_the_search": "Of 139 random reactions that were searched again, with 2.5 times the effort and other random starts, 0 of 263 species and 2 of 32 saddles came out over 4 kJ/mol lower. The largest fall in a barrier was 41 kJ/mol (13%). The reaction enthalpies moved by a mean of 0.1 kJ/mol (0.04%). That leaves out 1 whose repeat hadn't ended.", "products_less_reactants": {"enthalpy_at_298_K_kJ_per_mol": {"ωB97M-V": 135.9, "PBE0-D3(BJ)": 133.3, "r²SCAN-D4": 135.6, "ωB97M(2)": 140.0, "CCSD(T)": 138.4}, "agreement": "The 5 values agree on its sign. They span 7 kJ/mol, or 5% of ωB97M-V's.", "its_parts_kJ_per_mol": {"ωB97M-V electronic energy": 143.4, "spin–orbit shift": -0.1, "PBE0-D3(BJ) zero-point energy": -5.7, "heating to 298 K": -1.7}, "PBE0-D3(BJ)_entropy_at_298_K_J_per_mol_K": 158, "ωB97M-V_Gibbs_energy_at_1_bar_kJ_per_mol": {"298 K": 89, "500 K": 54, "700 K": 21}, "D3(BJ)_dispersion's_part_of_PBE0's_value_kJ_per_mol": 16.0}, "the_broken_bond_in_PBE0-D3(BJ)": {"ligand": "py", "distances_Å": {"In–N": 2.254}, "bond_order": 0.4, "relaxed_force_constant_N_per_m": 112, "ligand's_intrinsic_charge_e": 0.27, "ligand's_Bader_charge_e": 0.15, "electronic_energy_to_part_the_unrelaxed_fragments_kJ_per_mol": 161, "their_relaxation_afterwards_kJ_per_mol": {"the rest": -18, "the ligand": -2}}, "ceilings_on_the_rate": {"method": "A rough ceiling, as no path was searched: the equilibrium constant, times the rate at which the two products would rejoin if every collision of hard spheres 5 Å across did so, and at most kT/h. A barrier to rejoining, a change of spin or the need to line up makes the real rate lower, perhaps by powers of ten. It's the forward rate alone, in the high-pressure limit, so a small molecule at a reactor's pressure can be far slower, and a surface far faster. The rates aren't checked against measurements, and an error of 10 kJ/mol changes one 8-fold at 300 °C. The methods share their entropies, whose error can be tenfold too, and isn't in the spread.", "200 °C": {"log10_of_the_rate_per_s": {"ωB97M-V": 3.2, "PBE0-D3(BJ)": 3.5, "r²SCAN-D4": 3.2, "ωB97M(2)": 2.7, "CCSD(T)": 2.9}, "spread_across_methods_in_powers_of_ten": 0.7, "in_ωB97M-V": {"set_by": "the products' parting", "ΔH_kJ_per_mol": 133, "log10_of_the_prefactor_of_exp(−ΔH/RT)_per_s": 17.9}}, "300 °C": {"log10_of_the_rate_per_s": {"ωB97M-V": 5.8, "PBE0-D3(BJ)": 6.1, "r²SCAN-D4": 5.9, "ωB97M(2)": 5.5, "CCSD(T)": 5.6}, "spread_across_methods_in_powers_of_ten": 0.6, "in_ωB97M-V": {"set_by": "the products' parting", "ΔH_kJ_per_mol": 132, "log10_of_the_prefactor_of_exp(−ΔH/RT)_per_s": 17.8}}, "400 °C": {"log10_of_the_rate_per_s": {"ωB97M-V": 7.7, "PBE0-D3(BJ)": 7.9, "r²SCAN-D4": 7.7, "ωB97M(2)": 7.4, "CCSD(T)": 7.5}, "spread_across_methods_in_powers_of_ten": 0.5, "in_ωB97M-V": {"set_by": "the products' parting", "ΔH_kJ_per_mol": 130, "log10_of_the_prefactor_of_exp(−ΔH/RT)_per_s": 17.8}}}, "species": [{"species": "InCl3(py)", "name": "trichloro(pyridine)indium", "formula": "C5H5Cl3InN", "spin": "singlet", "starts_relaxed": {"by the learned potential": 32, "by DFT, until clearly higher": 2}, "in_PBE0-D3(BJ)": {"bonds_to_the_centre": [{"ligand": "Cl", "count": 3, "distances_Å": {"In–Cl": 2.335}, "bond_order": 0.82, "relaxed_force_constant_N_per_m": 196, "ligand's_intrinsic_charge_e": -0.41}, {"ligand": "py", "count": 1, "distances_Å": {"In–N": 2.254}, "bond_order": 0.4, "relaxed_force_constant_N_per_m": 112, "ligand's_intrinsic_charge_e": 0.27}], "angles_degrees": {"Cl–In–Cl": [116, 120], "Cl–In–N": [99, 102]}, "centre's_charge_e": {"intrinsic": 0.97, "Bader": 1.68}, "dipole_moment_D": 8.59, "highest_filled_level_eV": -8.45, "orbital_gap_eV": 5.97, "zero_point_energy_kJ_per_mol": 248.4, "entropy_at_298_K_J_per_mol_K": 460, "strongest_harmonic_infrared_bands_[cm⁻¹,km/mol]": [[367, 130], [717, 51], [1106, 30], [1499, 43], [1680, 43]], "atoms_Å": "In 0.000 0.000 0.000; Cl 1.718 0.613 1.457; Cl -1.347 -1.763 0.712; Cl -1.043 1.633 -1.303; C 0.835 -0.970 -2.872; C 1.549 -1.600 -3.872; C 2.722 -2.259 -3.540; C 3.143 -2.265 -2.220; C 2.376 -1.612 -1.275; N 1.245 -0.982 -1.602; H -0.081 -0.428 -3.074; H 1.188 -1.568 -4.890; H 3.303 -2.761 -4.303; H 4.054 -2.763 -1.919; H 2.663 -1.571 -0.231"}}, {"species": "InCl3", "name": "indium trichloride", "formula": "Cl3In", "spin": "singlet", "starts_relaxed": {"by the learned potential": 16, "by DFT, until clearly higher": 3}, "in_PBE0-D3(BJ)": {"bonds_to_the_centre": [{"ligand": "Cl", "count": 3, "distances_Å": {"In–Cl": 2.294}, "bond_order": 0.93, "relaxed_force_constant_N_per_m": 232, "ligand's_intrinsic_charge_e": -0.34}], "angles_degrees": {"Cl–In–Cl": [120]}, "centre's_charge_e": {"intrinsic": 1.03, "Bader": 1.63}, "dipole_moment_D": 0.0, "highest_filled_level_eV": -9.47, "orbital_gap_eV": 6.54, "zero_point_energy_kJ_per_mol": 8.5, "entropy_at_298_K_J_per_mol_K": 336, "strongest_harmonic_infrared_bands_[cm⁻¹,km/mol]": [[100, 13], [396, 140]], "atoms_Å": "In 0.000 0.000 0.000; Cl 0.502 -2.234 0.143; Cl -2.055 0.668 -0.773; Cl 1.552 1.567 0.632"}}, {"species": "pyridine", "name": "pyridine", "formula": "C5H5N", "smiles": "c1ccncc1", "spin": "singlet"}], "run_times": ["search over shapes, conformers and spins, with the learned potential OrbMol-v2, 3 runs (4 to 15 atoms): 11 to 50 s each on 4 vCPUs (AMD EPYC).", "PBE0-D3(BJ) relaxations and vibrations, in the DFT code (15 atoms): 344 s on 8 vCPUs (AMD EPYC).", "single points in four functionals, with PBE0's charges and bond orders, in the DFT code (15 atoms): 120 s on 8 vCPUs (AMD EPYC).", "PBE0-D3(BJ) relaxations and vibrations, in the DFT code, 2 runs (4 to 11 atoms): 23 to 102 s each on 4 vCPUs (AMD EPYC).", "single points in four functionals, with PBE0's charges and bond orders, in the DFT code, 2 runs (4 to 11 atoms): 27 to 44 s each on 4 vCPUs (AMD EPYC).", "PBE0 single points without and with spin–orbit coupling, in the DFT code (15 atoms): 29 s on 8 vCPUs (AMD EPYC).", "CCSD(T) in a triple-zeta basis, and MP2 in a quadruple-zeta one, in the DFT code (15 atoms): 244 s on 32 vCPUs (AMD EPYC).", "PBE0 single points without and with spin–orbit coupling, in the DFT code, 2 runs (4 to 11 atoms): 5 s each on 4 vCPUs (AMD EPYC).", "CCSD(T) in a triple-zeta basis, and MP2 in a quadruple-zeta one, in the DFT code (4 atoms): 11 s on 8 vCPUs (AMD EPYC).", "CCSD(T) in a triple-zeta basis, and MP2 in a quadruple-zeta one, in the DFT code (11 atoms): 17 s on 16 vCPUs (AMD EPYC).", "PBE0-D3(BJ) single points of the two unrelaxed fragments, in the DFT code (4 atoms): 12 s on 4 vCPUs (AMD EPYC)."]}